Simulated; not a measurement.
{"formula": "Sr2BiFeO6", "space_group": "Fm-3m", "property": "effective masses", "method": {"name": "r²SCAN+U without spin–orbit coupling or phonons, as the bare bands' conductivity masses, averaged over each edge's carriers at 300 K", "program": "The DFT code and BoltzTraP2 26.3.1", "known_error": "We have no test on magnets, whose masses depend strongly on the functional and the U."}, "notes": ["The distance to the next band is the least at one k-point, among the states within 0.1 eV of the edge.", "The masses are averaged over magnetic domains.", "Spin–orbit coupling on its heavy atoms can change the masses markedly.", "The moments are held in their order, which a real crystal may have lost at 300 K. Another order, even of nearly the same energy, can halve or double a heavy mass.", "These masses can depend strongly on the U, and with the same U two codes differed by a quarter in one of our tests. Real carriers in such a crystal may hop as small polarons, which are left out.", "The remaining notes are on the crystal's structure and ground state.", "In our tests on oxides, the gap in r²SCAN with a U missed measured ones by 0.5 eV on average, and was about as often too wide as too narrow.", "r²SCAN+U can choose the wrong magnetic order, or give one to a crystal that really has none."], "caution": "Some of these results are doubtful; see the notes after them.", "structure": {"cell": {"a": 8.11}, "sites": [["Sr", "8c", 0.25, 0.25, 0.25], ["Bi", "4a", 0, 0, 0], ["Fe", "4b", 0.5, 0.5, 0.5], ["O", "24e", 0.2556, 0, 0]], "relaxed_in": "r²SCAN+U (U = 2.5 eV on Fe)", "starting_structure": "a calculated one from the Materials Project"}, "values": {"electron_mass_mₑ": 0.3, "electron_density_of_states_mass_mₑ": 0.29, "effective_density_of_conduction_states_at_300_K_per_cm3": 3.9e+18, "distance_to_the_next_conduction_band_of_its_spin_eV": 1.26, "hole_mass_mₑ": 0.66, "hole_density_of_states_mass_mₑ": 1.8, "effective_density_of_valence_states_at_300_K_per_cm3": 5.9e+19, "distance_to_the_next_valence_band_of_its_spin_eV": 0.74}, "ground_state": {"method": "r²SCAN+U", "program": "dft", "energy_above_hull_meV_per_atom": 32, "magnetic_order": "antiferromagnetic"}, "notes_on_the_results": {"notes": ["The gap of these bands, 0.74 eV, is well under HSE06's, 1.47, but HSE06 can overstate the gaps of such compounds, so either may be the nearer.", "The magnetic cell is twice as large as the crystal's primitive cell. That folds the bands, so the next band can be the same one, brought from another wavevector.", "The remaining notes are on the crystal's structure and ground state.", "The crystal lies 32 meV per atom above another structure of this formula, one from Alexandria in space group P2_1/c.", "In its magnetic order, a distortion strains the crystal by up to 0.2%, which is averaged out in the structure that is given."]}, "run_times": {"this_property": ["r²SCAN+U single point with band energies, 7 runs (20 atoms, 150 k-points, spin-polarised): from 8 s (bands at 1 k-point) to 44 s (bands at 320 k-points) on 16 vCPUs (AMD EPYC), summing to 2.9 min.", "BoltzTraP2, band interpolation and Boltzmann transport (20 atoms, 4 bands, 288 irreducible k-points): 14 s on 4 vCPUs (AMD EPYC).", "Together these used 47 vCPU-minutes."]}}